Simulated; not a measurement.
{"formula": "La2Cu3GaGe4", "space_group": "P-4m2", "property": "orbital make-up of the electronic states", "method": {"name": "r²SCAN, with Löwdin's projections of the states", "program": "our DFT code", "known_error": "In our tests on 61 crystals, our DFT code and VASP agreed within 0.05 eV on a centre and 1 point on a share nine times in ten, but another choice of orbitals often changes a share by 10 to 60% of itself, and typically moves a centre by 0.1 eV, or by 0.3 for an early metal's d and 0.7 for a metal's p."}, "notes": ["Our DFT code projects the states on free atoms' orbitals, made orthogonal by Löwdin's method, and our own script averages over energy, so counts and shares are approximate.", "A shell's centre is the mean energy of the middle 80% of its filled states, over all its element's atoms, and its marks are the means around their 10% and 90% points. Its count includes its share of the bonds, so a formally empty shell has one too.", "Energies are from the Fermi level, and states are counted down to −12 eV, or −17 for La 5d, Ga 4s, Ga 4p, Ge 4s and Ge 4p. A shell may have gaps between its marks, so its centre is a mean and needn't be a level. Weight in a distant band can pull a mark far out, and the centre too.", "Densities of states are of both spins, and are converged to about 5%, except beside narrow peaks and in dips. Those at the Fermi level are averaged over about 0.1 eV, so beside a steep edge they take in its tail.", "The rest of the states lies in shells that aren't named, such as most elements' outer s, or in no orbital, as between the atoms. Most metals' empty p shells aren't projected on, so their neighbours' counts and shares take in part of that weight.", "The d shell of La is wide enough to take in part of the neighbours' states, so its weight in the filled states and at the Fermi level can be too high.", "The f shell of La is empty in the free atom, so its count is mixed in from other states, and its weight in the filled states and at the Fermi level depends much on the projection."], "values": {"filled_shells": {"La 5d": {"electrons_per_atom": 2.2, "centre_eV": -3.1, "lower_mark_eV": -8.6, "upper_mark_eV": -0.7}, "La 4f": {"electrons_per_atom": 0.2, "centre_eV": -1.94, "lower_mark_eV": -5.4, "upper_mark_eV": -0.3}, "Cu 3d": {"electrons_per_atom": 9.7, "centre_eV": -3.68, "lower_mark_eV": -4.5, "upper_mark_eV": -2.6}, "Ga 4s": {"electrons_per_atom": 1.0, "centre_eV": -7.56, "lower_mark_eV": -11.0, "upper_mark_eV": -2.8}, "Ga 4p": {"electrons_per_atom": 2.1, "centre_eV": -4.72, "lower_mark_eV": -9.7, "upper_mark_eV": -1.6}, "Ge 4s": {"electrons_per_atom": 1.4, "centre_eV": -8.94, "lower_mark_eV": -11.0, "upper_mark_eV": -3.4}, "Ge 4p": {"electrons_per_atom": 3.0, "centre_eV": -3.39, "lower_mark_eV": -6.8, "upper_mark_eV": -1.0}}, "states_at_the_fermi_level_per_eV_per_atom": 0.2, "mean_states_per_eV_per_atom_in_ranges_from_the_fermi_level": {"−1.5 to 0 eV": 0.34, "−0.3 to 0 eV": 0.2, "0 to 0.3 eV": 0.3, "0 to 1.5 eV": 0.44}, "shares_at_the_fermi_level_percent": {"Ge 4p": 41, "La 5d": 22, "Cu 3d": 11, "La 4f": 8, "Ge 4s": 5, "Ga 4p": 4, "Ga 4s": 3, "the rest": 7}, "states_at_the_fermi_level_per_eV_per_atom_of_its_element": {"La 5d": 0.22, "La 4f": 0.079, "Cu 3d": 0.072, "Ga 4s": 0.058, "Ga 4p": 0.076, "Ge 4s": 0.025, "Ge 4p": 0.21}}, "structure": {"cell": {"a": 4.266, "c": 10.221}, "sites": [["La", "2g", 0, 0.5, 0.2542], ["Cu", "1a", 0, 0, 0], ["Cu", "2g", 0, 0.5, 0.6246], ["Ga", "1b", 0.5, 0.5, 0], ["Ge", "1c", 0.5, 0.5, 0.5], ["Ge", "1d", 0, 0, 0.5], ["Ge", "2g", 0, 0.5, 0.8603]], "relaxed_in": "r²SCAN", "starting_structure": "a calculated one from the Alexandria database"}, "ground_state": {"method": "r²SCAN", "program": "our DFT code", "energy_above_hull_meV_per_atom": 24, "magnetic_order": "none"}, "notes_on_the_results": {"notes": ["Within 1.5 eV of the Fermi level the density of states, per eV and atom and averaged over about 0.1 eV, is highest (0.90) at the upper end of that range. Within 1.5 eV of the Fermi level it is lowest (0.15) at −0.10 eV."]}, "run_times": {"this_property": ["Our DFT code, r²SCAN single point with density of states (10 atoms, 256 k-points, 1,792-point k-mesh for the density of states): 37 s on 16 vCPUs (AMD EPYC)."]}}